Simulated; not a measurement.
{"formula": "Hf2CoSi2", "space_group": "C2/m", "property": "magnetic ground state among collinear orders", "method": {"name": "r²SCAN", "program": "dft", "known_error": "On metals of V to Ni other than oxides and halides in our tests, it told rightly whether a magnet has a net moment or is an antiferromagnet in 82 of 96, made strong magnets' net moments 14% too large on average, and gave moments to 13 of 22 that have no magnetic order. Its competing phases and elements may have used any of our builds. Put on one zero, their energies agreed within 0.13 meV per atom in nine of ten, but about one magnetic run in fifty ended in another state."}, "notes": ["The moments are spins alone, and a site's is that within a sphere whose radius is about 0.4 of its atom's shortest bond.", "The values with spin–orbit coupling rest on a further run, with no atom moved and the spins started along c. All the others leave it out.", "Plain r²SCAN's moments in the antiferromagnetic metals that we tested were about right where the measured ones are large, but 1 to 2 μB too high where those are about 2 μB or less. Plain r²SCAN also gives moments, small or large, to many metals that have no magnetic order."], "caution": "Some of these results are doubtful; see the notes after them.", "values": {"magnetic_order": "antiferromagnetic", "kind_of_order_is_decided_in_this_method": true, "net_moment_μB_per_formula_unit": 0.0, "site_moments_μB": {"Co": [0.81, -0.81]}, "with_spin_orbit": {"sizes_of_spin_moments_μB": {"Co": 0.81}}, "without_it_on_the_same_k_points": {"sizes_of_spin_moments_μB": {"Co": 0.82}}, "list_of_orders": [{"order": "the ground state's order (spins opposed in none of the Co–Co pairs at 2.89 Å, all at 4.73 Å, none at 6.19 Å and all at 6.21 Å)", "energy_meV_per_magnetic_atom": -7.2}, {"order": "spins opposed in none of the Co–Co pairs at 2.89 Å, all at 4.73 Å, none at 6.19 Å and none at 6.21 Å", "energy_meV_per_magnetic_atom": -2.4}, {"order": "parallel spins", "energy_meV_per_magnetic_atom": 0}, {"order": "spins opposed in 1/4 of the Co–Co pairs at 2.89 Å, all at 4.73 Å, 3/4 at 6.19 Å and none at 6.21 Å", "energy_meV_per_magnetic_atom": 8.8}, {"order": "spins opposed in all of the Co–Co pairs at 2.89 Å, all at 4.73 Å, all at 6.19 Å and none at 6.21 Å (0.4 μB on Co)", "energy_meV_per_magnetic_atom": 36}]}, "structure": {"cell": {"a": 9.708, "b": 3.882, "c": 9.315, "beta": 118.5}, "sites": [["Hf", "4i", 0.0025, 0, 0.1756], ["Hf", "4i", 0.1868, 0, 0.5998], ["Co", "4i", 0.275, 0, 0.1277], ["Si", "4i", 0.3558, 0, 0.9301], ["Si", "4i", 0.4864, 0, 0.6235]], "relaxed_in": "r²SCAN", "starting_structure": "a calculated one, made by putting other elements into a structure from the Materials Project or the Crystallography Open Database and relaxing it with the learned potential PET-OMat"}, "ground_state": {"method": "r²SCAN", "program": "dft", "energy_above_hull_meV_per_atom": 0}, "notes_on_the_results": {"notes": ["By their coarse meshes of k-points, the list's energies can be several meV off.", "Spins are parallel out to 3.88 Å, and opposed in all of the Co–Co pairs at 4.70 Å and in all at 5.23 Å. The spins form alternating (100) layers, 4.3 Å apart.", "This is the lowest state found from 14 collinear starts. The list's distances and energies, per Co, are from rougher runs with fewer k-points, on the structure relaxed from parallel spins. With the two compared states relaxed and with the full k-points, this state lies 10.8 meV per Co below parallel spins. The list leaves out further states, from +18.1 up."]}}